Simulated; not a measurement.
{"formula": "TlLuBeS3", "space_group": "Cmcm", "property": "electric field gradients and quadrupole couplings", "method": {"name": "r²SCAN", "program": "dft", "known_error": "In our tests on 74 crystals, 83 quadrupole couplings of various elements lay typically 10% from the measured ones, and within 25% four times in five, though small ones can be far off."}, "notes": ["The gradients are for atoms at rest. Vzz is the tensor's principal value of largest size. A coupling is the size of eQVzz/h, for the isotope's tabulated quadrupole moment Q (Stone, IAEA, INDC(NDS)-0833, 2021). A site's number counts its element's sites in the structure's order.", "Spin–orbit coupling is left out, which can move the gradients at and beside Tl and Lu. In our tests it moved some heavy elements' by next to nothing, and Bi's in Bi₂Se₃ by over half.", "We haven't compared a gradient at Tl with measurement, so the known error doesn't cover it.", "The remaining notes are on the crystal's structure and ground state.", "The gap in r²SCAN is typically 20 to 30% too narrow, by our tests.", "With spin–orbit coupling a gap in r²SCAN is usually too narrow, so it needn't be nearer the real one than the gap without."], "structure": {"cell": {"a": 3.772, "b": 14.336, "c": 10.195}, "sites": [["Tl", "4c", 0, 0.2533, 0.25], ["Lu", "4a", 0, 0, 0], ["Be", "4c", 0, 0.5387, 0.25], ["S", "4c", 0, 0.9487, 0.25], ["S", "8f", 0, 0.3823, 0.5776]], "relaxed_in": "r²SCAN", "starting_structure": "a calculated one from the Open Quantum Materials Database"}, "values": {"sites": {"Tl": {"Vzz_1e21_V_per_m2": 4.2, "asymmetry": 0.74}, "Lu": {"Vzz_1e21_V_per_m2": 9.86, "asymmetry": 0.27, "isotope": "175Lu", "quadrupole_coupling_size_MHz": 832, "highest_NQR_line_MHz": 177}, "Be": {"Vzz_1e21_V_per_m2": -0.35, "asymmetry": 0.44, "isotope": "9Be", "quadrupole_coupling_size_MHz": 0.442, "highest_NQR_line_MHz": 0.228}, "S1": {"Vzz_1e21_V_per_m2": 5.13, "asymmetry": 0.35, "Vzz_axis": "along a", "isotope": "33S", "quadrupole_coupling_size_MHz": 8.61, "highest_NQR_line_MHz": 4.39}, "S2": {"Vzz_1e21_V_per_m2": 3.33, "asymmetry": 0.69, "Vzz_axis": "towards a neighbouring Be", "isotope": "33S", "quadrupole_coupling_size_MHz": 5.58, "highest_NQR_line_MHz": 3.01}}}, "ground_state": {"method": "r²SCAN", "program": "dft", "energy_above_hull_meV_per_atom": 60, "magnetic_order": "none"}, "notes_on_the_results": {"notes": ["By Löwdin's projections, S1's p orbital along the axis of Vzz holds 1.44 electrons, and the two across it 1.60 each on average; S2's p orbital along the axis of Vzz holds 1.50 electrons, and the two across it 1.59 each on average. These counts move charge from anions to cations, so they compare only between sites with like neighbours, and to about 0.03 electron. In our tests an imbalance of under 0.2 electron followed the gradient poorly."]}, "run_times": {"this_property": ["r²SCAN single point with electric field gradients (12 atoms, 144 k-points): 17 s on 4 vCPUs (Intel Xeon).", "r²SCAN single point (12 atoms, 144 k-points): 26 s on 4 vCPUs (Intel Xeon).", "Together these used 2.9 vCPU-minutes."]}}